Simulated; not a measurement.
{"formula": "NaHF2", "space_group": "I4/mcm", "property": "band gap", "method": {"name": "HSE06, without phonons or spin–orbit coupling, but for the values that name the coupling", "program": "dft"}, "notes": ["HSE06's band edges were sought on its k-mesh, at points where the ground state's bands lie at or near their edges, and where its own levels pointed to a narrower gap. So a place that symmetry doesn't fix is usually taken from those bands, and is only rough.", "Coordinates of k are in the reciprocal axes of the conventional cell."], "structure": {"cell": {"a": 5.145, "c": 5.753}, "sites": [["Na", "4a", 0, 0, 0.25], ["H", "4d", 0, 0.5, 0], ["F", "8h", 0.1563, 0.6563, 0]], "relaxed_in": "r²SCAN", "starting_structure": "a calculated one from the Materials Cloud three-dimensional crystals database, as copied in the data set Massive Atomic Diversity"}, "values": {"band_gap_eV": 9.46, "gap_type": "indirect, but nearly direct", "valence_top_at": "near k = (0.11, 0.11, 0)", "conduction_bottom_at": "Γ", "least_direct_gap_eV": 9.49, "least_direct_gap_at": "Γ", "band_gap_with_spin_orbit_eV": 9.45}, "ground_state": {"method": "r²SCAN", "program": "dft", "energy_above_hull_meV_per_atom": 18, "band_gap_eV": 8.08, "magnetic_order": "none"}, "notes_on_the_results": {"notes": ["At their nearest, the two edges' k-points lie 0.20 Å⁻¹ apart.", "The gap with spin–orbit coupling is HSE06's, less the 0.01 eV that the coupling takes from the gap in r²SCAN on this structure.", "The remaining notes are on the crystal's structure and ground state.", "The crystal lies 18 meV per atom above another structure of this formula, a measured one (COD 1541847) in space group R-3m."], "on_the_method": {"known_error": "In our tests on 19 halides to which it gave over 6 eV, HSE06 was 2 eV narrower than the measured gap on average."}}, "run_times": {"this_property": ["HSE06 single point with band energies (8 atoms, 4×4×4 k-mesh, bands at 1 k-point): 5 s on 16 vCPUs (AMD EPYC).", "r²SCAN+SOC single point with band energies (8 atoms, 5×5×5 k-mesh, with a search for the band edges over many further k-points): 5 s on 16 vCPUs (AMD EPYC).", "Together these used 2.7 vCPU-minutes.", "Of these, the runs added for a study of the band edges with spin–orbit coupling (methods run: r²SCAN+SOC) used 80 vCPU-seconds.", "A calculation may also rest on runs that weren't added for it."]}}